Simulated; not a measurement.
{"formula": "Na3Mn2PuS6", "space_group": "C2/m", "property": "relaxed structure and formation energy", "method": {"name": "r²SCAN", "program": "dft", "known_error": "On compounds of Pa to Cm in our tests, with or without rVV10, it missed over 50 measured formation enthalpies by 0.07 to 0.08 eV per atom and 147 volumes by 2.2% on average."}, "notes": ["A learned potential took the relaxation's first steps, and DFT finished it. No distortion of lower symmetry was looked for, except any that an order of spins or orbitals brings, so the crystal may be unstable against one.", "The values with spin–orbit coupling rest on a further run, with no atom moved and the spins started along c. All the others leave it out. With Pa to Cm we haven't tested the coupling's effect on the formation energy against measurement, and it can differ much between functionals and between programs.", "The hull is built from a list of measured and predicted phases of these elements, in the same method. Most of those were relaxed by a learned potential and then loosely by DFT, which in a few left the potential's cell as it was.", "In our tests the cohesive energies of 22 transition metals missed by 0.4 eV per atom on average, and a compound carries its elements' errors in proportion.", "In our tests the cohesive energies of Th to Cm missed by up to 1 eV per atom.", "The density takes Pu's mass number as 244.", "The states at the Fermi level are averaged over about 0.1 eV.", "A label such as Na1 counts that element's sites, in the structure's order.", "Our list of phases has no other structure of this formula, so none was compared.", "A partly filled 5f shell has several states in r²SCAN, and a calculation can end in one that is up to 0.1 eV per atom above the lowest, with another gap and another ranking of the magnetic orders.", "The moments on plutonium are the spins alone, without the orbital moment, which opposes the spin and is usually as large or larger. The real moments on plutonium, and their order, may be quite different, or they may vanish. With five 5f electrons plutonium's real moment is about 1 μB at most, and with six it is zero, so a larger spin here doesn't mean a larger real moment.", "Plutonium has no stable isotope, so this crystal is radioactive.", "Without a U, r²SCAN can turn an insulating sulfide or selenide with moments into a metal, as r²SCAN did GaV₄S₈ in our tests, though most such metals had no gap in HSE06 either.", "r²SCAN can give a metal moments that are too large, or that the real one lacks, and can choose the wrong order."], "caution": "Some of these results are doubtful; see the notes after them.", "values": {"formation_energy_eV_per_atom": -1.389, "energy_above_hull_meV_per_atom": 28, "cohesive_energy_eV_per_atom": 3.94, "band_gap_eV": 0.0, "states_at_fermi_level_per_eV_per_atom": 0.24, "unenhanced_sommerfeld_coefficient_mJ_per_K2_per_mol_of_atoms": 0.56, "density_g_per_cm3": 4.19, "volume_Å3_per_atom": 20.32, "magnetic_order": "ferromagnetic", "kind_of_order_is_decided_in_this_method": false, "net_moment_μB_per_formula_unit": 13.0, "formation_energy_with_spin_orbit_eV_per_atom": -1.39, "band_gap_with_spin_orbit_eV": 0.0, "states_at_fermi_level_with_spin_orbit_per_eV_per_atom": 0.33, "dimensions_of_bonding": 3, "is_polar": false, "nearest_neighbours_Å": {"Mn–S": 2.48, "Pu–S": 2.66, "Na–S": 2.76}, "neighbours": {"Na1": "6 S (2 at 2.76 and 4 at 2.92 Å) [NaS₆ octahedron, angles 79 to 101°]", "Na2": "6 S (2 at 2.82, 2 at 2.89 and 2 at 2.94 Å) [NaS₆ octahedron, angles 79 to 99°]", "Mn": "6 S (2 at 2.48, 2 at 2.59 and 2 at 2.61 Å) [MnS₆ octahedron, angles 84 to 92°]", "Pu": "6 S (2 at 2.66 and 4 at 2.71 Å) [PuS₆ octahedron, angles 85 to 95°]", "S1": "2 Mn at 2.59 Å, 1 Pu at 2.66 Å and 3 Na (1 at 2.76 and 2 at 2.89 Å)", "S2": "2 Mn at 2.48 and 2.61 Å, 1 Pu at 2.71 Å and 3 Na (1 at 2.82, 1 at 2.92 and 1 at 2.94 Å)"}, "shortest_distances_of_other_pairs_Å": {"Mn–Pu": 3.73, "Na–Na": 3.74, "Mn–Mn": 3.77, "Na–Mn": 3.94, "Na–Pu": 3.94}, "lowest_mixture_of_other_formulas": [{"formula": "Na2PuS3", "space_group": "C2/m", "share_of_atoms": 0.5, "formation_energy_eV_per_atom": -1.695, "structure_is_by_analogy": true}, {"formula": "NaMnS2", "space_group": "Pmn2_1", "share_of_atoms": 0.333, "formation_energy_eV_per_atom": -1.146, "structure_is_by_analogy": true}, {"formula": "MnS", "space_group": "F-43m", "share_of_atoms": 0.167, "formation_energy_eV_per_atom": -1.12, "structure_is_from": "the Materials Project"}], "energy_above_that_mixture_meV_per_atom": 28}, "structure": {"cell": {"a": 6.435, "b": 11.478, "c": 6.938, "beta": 107.83}, "sites": [["Na", "2a", 0, 0, 0], ["Na", "4g", 0, 0.3343, 0], ["Mn", "4h", 0, 0.1646, 0.5], ["Pu", "2d", 0, 0.5, 0.5], ["S", "4i", 0.2283, 0, 0.7218], ["S", "8j", 0.2533, 0.326, 0.7128]], "relaxed_in": "r²SCAN", "before_relaxation": {"source": "a calculated one from the Alexandria database", "space_group": "C2/m", "cell": {"a": 6.517, "b": 11.277, "c": 6.98, "beta": 108.22}, "sites": [["Na", "2a", 0, 0, 0], ["Na", "4g", 0, 0.3365, 0], ["Mn", "4h", 0, 0.1674, 0.5], ["Pu", "2d", 0, 0.5, 0.5], ["S", "4i", 0.2188, 0, 0.7121], ["S", "8j", 0.2468, 0.3239, 0.7125]]}}, "notes_on_the_results": {"notes": ["Through its 6 S, each Na shares edges with 6 Na, 4 Mn and 2 Pu, and corners with 4 Mn and 2 Pu. Through its 6 S, Mn shares edges with 6 Na, 3 Mn and 3 Pu, and corners with 6 Na. Through its 6 S, Pu shares edges with 6 Na and 6 Mn, and corners with 6 Na.", "The formation energy is relative to bcc Na, antiferromagnetic δ-Mn (lower in r²SCAN than its usual form), distorted δ-Pu (not its usual form, antiferromagnetic in r²SCAN, unlike the real metal) and orthorhombic S₈.", "The MnS in the mixture lies 45 meV per atom below its usual form, which is in space group Fm-3m (COD 9008675).", "The magnetic order is undecided, since the lowest states are too close to rank with confidence.", "It has no gap, as the valence and conduction bands overlap, by at least 0.23 eV. r²SCAN puts the filled 5f levels of plutonium too high and the empty ones too low, which can close a gap, and then makes its magnetic order unreliable.", "With spin–orbit coupling it has no gap, as the valence and conduction bands, of both spins together, overlap by at least 0.08 eV. Without it there is none, as they overlap by at least 0.23 eV. The two overlaps come from different k-points, so a change in them needn't all be the coupling's."]}, "run_times": {"relaxation_and_ground_state": ["The learned potential PET-OMat, first guess at the structure, which DFT may not use (12 atoms): 9 s on 4 vCPUs (AMD EPYC).", "r²SCAN single point (12 atoms, 36 k-points, spin-polarised): 53 s on 4 vCPUs (Intel Xeon).", "r²SCAN single point, 21 runs (spin-polarised): from 25 s (12 atoms, 192 k-points, light settings) to 3.0 min (24 atoms, 96 k-points, light settings) on 16 vCPUs, summing to 26 min.", "r²SCAN relaxation (12 atoms, 180 k-points, spin-polarised, 9 steps): 3.4 min on 16 vCPUs (Intel Xeon).", "r²SCAN single point with band energies, 4 runs (12 atoms, 450 k-points, spin-polarised): from 74 s (bands at 272 k-points) to 1.8 min (bands at 68 k-points) on 16 vCPUs (Intel Xeon), summing to 6.2 min.", "r²SCAN single point with density of states (12 atoms, 100 k-points, 800-point k-mesh for the density of states, spin-polarised): 52 s on 16 vCPUs (Intel Xeon).", "r²SCAN+SOC single point with density of states (12 atoms, 100 k-points, 800-point k-mesh for the density of states): 6.8 min on 16 vCPUs (Intel Xeon).", "r²SCAN+SOC single point with band energies (12 atoms, 100 k-points, bands at 17 k-points): 2.4 min on 16 vCPUs (AMD EPYC).", "Together these used 12 vCPU-hours."]}}